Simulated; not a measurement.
{"formula": "V5Cr4Ga", "space_group": "P4/mmm", "property": "altermagnetism and spin splitting", "method": {"name": "r²SCAN", "program": "dft", "known_error": "Its classing of a given order agreed with a second analysis for all 137 antiferromagnets in our tests, so it is as sure as the calculated order and structure."}, "notes": ["In the calculated order, spins are opposed in all of the Cr2–V3 pairs at 2.49 Å and in all of the Cr1–V2 pairs at 2.56 Å. An element's sites are numbered as they come in the structure. The real crystal's pattern can be another.", "The remaining notes are on the crystal's structure and ground state.", "r²SCAN puts the magnetic metals Cr, Fe and Co too low in energy beside many of their compounds, so one that has been made can seem unstable, most of all where that element is among its competing phases.", "r²SCAN can give a metal moments that are too large, or that the real one lacks, and can choose the wrong order."], "values": {"is_altermagnet": false, "largest_spin_moment_within_a_sphere_μB": 1.72}, "structure": {"cell": {"a": 2.996, "c": 14.536}, "sites": [["V", "1a", 0, 0, 0], ["V", "2g", 0, 0, 0.1986], ["V", "2g", 0, 0, 0.3919], ["Cr", "2h", 0.5, 0.5, 0.1003], ["Cr", "2h", 0.5, 0.5, 0.3015], ["Ga", "1d", 0.5, 0.5, 0.5]], "relaxed_in": "r²SCAN", "starting_structure": "a calculated one from the Alexandria database"}, "ground_state": {"method": "r²SCAN", "program": "dft", "energy_above_hull_meV_per_atom": 70, "magnetic_order": "antiferromagnetic"}, "notes_on_the_results": {"notes": ["It isn't an altermagnet, since a translation takes one spin's atoms to the other's, which makes the two spins' bands the same at every k-point. None of the orders that were searched is one."]}}